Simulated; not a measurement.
{"formula": "AgCuCd2F8", "space_group": "P-1", "property": "Bader charges", "method": {"name": "r²SCAN+U (U = 3 eV on Cu), with Bader's analysis of the density", "program": "our DFT code", "known_error": "In our tests on over 100 crystals, our DFT code's and VASP's mean charges of an element differed by 0.01 e in the median, and by about 0.3 e at most, in perchlorates, where our DFT code's match a calculation with all the electrons."}, "notes": ["A Bader charge is not an oxidation state: in a salt it's usually smaller, and in an alloy it also counts how the atoms share the space.", "Our own script averages the atoms' charges, and gives any maximum of the density on a bond between two like atoms of a non-metal or metalloid to those atoms.", "The remaining notes are on the crystal's structure and ground state.", "r²SCAN+U can choose the wrong magnetic order, or give one to a crystal that really has none.", "Where Cu is beyond divalent, the gap and the moments can be false: r²SCAN with a U gave both to LaCuO₃, whose films are paramagnetic metals (Wang et al., arXiv:2504.07369, 2025)."], "caution": "The crystal's structure or ground state is in some doubt; see the notes after the results.", "values": {"mean_charges_e": {"Ag": 1.28, "Cu": 1.42, "Cd": 1.54, "F": -0.72}, "mean_basin_volumes_Å3": {"Ag": 14.9, "Cu": 10.1, "Cd": 13.7, "F": 12.8}}, "structure": {"cell": {"a": 3.851, "b": 5.3, "c": 7.704, "alpha": 82.82, "beta": 88.93, "gamma": 82.64}, "sites": [["Ag", "1a", 0, 0, 0], ["Cu", "1b", 0, 0, 0.5], ["Cd", "2i", 0.4966, 0.4889, 0.2566], ["F", "2i", 0.0525, 0.2702, 0.775], ["F", "2i", 0.0576, 0.2223, 0.2917], ["F", "2i", 0.4152, 0.7623, 0.4724], ["F", "2i", 0.4525, 0.7464, 0.9733]], "relaxed_in": "r²SCAN+U (U = 3 eV on Cu)", "starting_structure": "a calculated one from the Alexandria database"}, "ground_state": {"method": "r²SCAN+U", "program": "our DFT code", "energy_above_hull_meV_per_atom": 31, "magnetic_order": "ferrimagnetic"}, "notes_on_the_results": {"notes": ["The remaining notes are on the crystal's structure and ground state.", "The crystal has moments on Ag, which has no U, and in our tests on such compounds the gap in r²SCAN+U was typically a third of HSE06's."]}, "run_times": {"this_property": ["Our DFT code, r²SCAN+U single point with Bader charges (12 atoms, 280 k-points, spin-polarised): 26 s on 16 vCPUs (AMD EPYC)."]}}